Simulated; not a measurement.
{"formula": "HfS", "space_group": "P6_3/mmc", "property": "orbital make-up of the electronic states", "method": {"name": "r²SCAN, with Löwdin's projections of the states", "program": "our DFT code", "known_error": "In our tests on 61 crystals, our DFT code and VASP agreed within 0.05 eV on a centre and 1 point on a share nine times in ten, but another choice of orbitals often changes a share by 10 to 60% of itself, and typically moves a centre by 0.1 eV, or by 0.3 for an early metal's d and 0.7 for a metal's p."}, "notes": ["Our DFT code projects the states on free atoms' orbitals, made orthogonal by Löwdin's method, and our own script averages over energy, so counts and shares are approximate.", "A shell's centre is the mean energy of the middle 80% of its filled states, over all its element's atoms, and its marks are the means around their 10% and 90% points. Its count includes its share of the bonds, so a formally empty shell has one too.", "Energies are from the Fermi level, and states are counted down to −17 eV. A shell may have gaps between its marks, so its centre is a mean and needn't be a level. Weight in a distant band can pull a mark far out, and the centre too.", "Densities of states are of both spins, and are converged to about 5%, except beside narrow peaks and in dips. Those at the Fermi level are averaged over about 0.1 eV, so beside a steep edge they take in its tail.", "The rest of the states lies in shells that aren't named, such as most elements' outer s, or in no orbital, as between the atoms. Most metals' empty p shells aren't projected on, so their neighbours' counts and shares take in part of that weight.", "These states are calculated without spin–orbit coupling, which would split Hf 5d."], "structure": {"cell": {"a": 3.331, "c": 7.056}, "sites": [["Hf", "2a", 0, 0, 0], ["S", "2c", "1/3", "2/3", 0.25]], "relaxed_in": "r²SCAN", "starting_structure": "a calculated one from the Alexandria database"}, "values": {"filled_shells": {"Hf 5d": {"electrons_per_atom": 3.2, "centre_eV": null, "lower_mark_eV": null, "upper_mark_eV": -0.7}, "S 3p": {"electrons_per_atom": 4.5, "centre_eV": -5.92, "lower_mark_eV": -7.8, "upper_mark_eV": -3.9}}, "states_at_the_fermi_level_per_eV_per_atom": 0.33, "mean_states_per_eV_per_atom_in_ranges_from_the_fermi_level": {"−1.5 to 0 eV": 0.4, "−0.3 to 0 eV": 0.24, "0 to 0.3 eV": 0.33, "0 to 1.5 eV": 0.52}, "shares_at_the_fermi_level_percent": {"Hf 5d": 86, "S 3p": 6, "the rest": 7}, "states_at_the_fermi_level_per_eV_per_atom_of_its_element": {"Hf 5d": 0.56, "S 3p": 0.042}}, "ground_state": {"method": "r²SCAN", "program": "our DFT code", "energy_above_hull_meV_per_atom": 144, "magnetic_order": "none"}, "notes_on_the_results": {"notes": ["Part of Hf 5d lies far down, among the s bands, which pull its lower mark down to −10.9 eV, and can pull its centre too, which comes out at −3.69 eV, so neither is given as a value.", "Within 1.5 eV of the Fermi level the density of states, per eV and atom and averaged over about 0.1 eV, is highest (0.71) at the upper end of that range. Within 1.5 eV of the Fermi level it is lowest (0.19) at −0.35 eV.", "The remaining notes are on the crystal's structure and ground state.", "The crystal lies 144 meV per atom above another structure of this formula, one from the Materials Project in space group P-6m2."]}, "run_times": {"this_property": ["Our DFT code, r²SCAN single point with density of states (4 atoms, 720 k-points, 5,290-point k-mesh for the density of states): 27 s on 4 vCPUs (Intel Xeon)."]}}